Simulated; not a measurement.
{"formula": "USi2", "space_group": "I4_1/amd", "property": "relaxed structure and ground state", "method": {"name": "r²SCAN", "program": "dft", "spin_orbit_shift_from": {"band gap": "r²SCAN+SOC", "formation energy": "r²SCAN+SOC"}, "in_general": "The crystal is relaxed with density functional theory in a plane-wave PAW code, using r²SCAN, a meta-GGA functional, with spin. DFT starts from a learned potential's guess (PET-MAD or PET-OMat) where that lies near the starting structure, and from the starting structure too where the guess goes far. A few collinear magnetic orders are tried wherever a moment survives, and the relaxation keeps the starting symmetry unless such an order lowers it. All this is at 0 K, for perfectly ordered crystals, without zero-point energy, spin–orbit coupling, a Hubbard U or long-range dispersion forces.", "caveats": ["The moments on uranium are the spins alone, without the orbital moment, which opposes the spin and is usually as large or larger. The real moments on uranium, and their order, may be quite different, and in many such metals they vanish.", "DFT can miss strong correlation in the 5f bands of uranium, so the real states at the Fermi level may be quite different.", "In our tests, r²SCAN's volumes for metals with moments on uranium ran from 4% too small to 7% too large.", "Real samples usually lack some of their Si. This is the ideal structure, with none missing."]}, "notes": ["A partly filled 5f shell has several states in r²SCAN, and a calculation can end in one that is up to 0.1 eV per atom above the lowest, with another gap and another ranking of the magnetic orders. In our tests, r²SCAN's volumes for metals with moments on uranium ran from 4% too small to 7% too large.", "The moments on uranium are the spins alone, without the orbital moment, which opposes the spin and is usually as large or larger. The real moments on uranium, and their order, may be quite different, and in many such metals they vanish.", "Uranium has no stable isotope, so this crystal is radioactive."], "caution": "Some of these results are doubtful; see the notes after them.", "structure": {"origin_choice": 2, "cell": {"a": 3.949, "c": 14.396}, "sites": [["U", "4a", 0, 0.75, 0.125], ["Si", "8e", 0, 0.25, 0.2929]], "relaxed_in": "r²SCAN", "starting_structure": "a calculated one from the Materials Project", "before_relaxation": {"left_out_as_compressed": true, "compared_with": "the relaxed cell, which is over 3% larger"}}, "values": {"volume_Å3_per_atom": 18.71, "density_g_per_cm3": 8.71, "formation_energy_eV_per_atom": -0.416, "cohesive_energy_eV_per_atom": 5.35, "band_gap_eV": 0.0, "formation_energy_with_spin_orbit_eV_per_atom": -0.431, "band_gap_with_spin_orbit_eV": 0.0, "magnetic_order": "antiferromagnetic", "net_spin_moment_μB_per_formula_unit": 0.0, "largest_atomic_spin_moment_μB": 2.15}, "notes_on_the_results": {"notes": ["Relaxed USi₂: space group I4_1/amd, 6 atoms in the primitive cell, 18.71 Å³ per atom, 8.71 g/cm³", "Neighbours: U has 12 Si (8 at 3.03 and 4 at 3.12 Å). Si has 3 Si (2 at 2.33 and 1 at 2.36 Å) and 6 U (4 at 3.03 and 2 at 3.12 Å). The shortest U–U distance is 3.95 Å.", "Formation energy: −0.416 eV per atom, from α-U (space group Cmcm) and Si (space group Fd-3m).", "Cohesive energy: 5.35 eV per atom, from free atoms. The elements' own are U 5.46, Si 4.67. U's measured enthalpy of sublimation is 5.5 eV (the OECD NEA's Chemical Thermodynamics). The method's error in an element's own can carry over to a compound's. The calculated values leave out spin–orbit coupling, which hardly changes the cohesive energy of this crystal. That estimate combines the change in its formation energy with those in the elements' own cohesive energies.", "Magnetism: undecided, since the lowest states are too close to rank with confidence. One has a net moment of 2.4 μB per formula unit, and the results here are for another, which is antiferromagnetic, with no net moment. Spins are opposed in half of the U–U pairs at 3.95 Å and in 1/4 at 4.10 Å. The spins form (112) layers 2.6 Å apart, two up and two down. The moments within atomic spheres, whose radii are about 0.4 of each atom's shortest bond and so grow with it, are U ±2.15 μB.", "This is the lowest state found from eight collinear starts. On the structure to which parallel spins first relaxed, rougher runs with fewer k-points give the states these energies in meV per U, by the share of U–U pairs that are opposed: this order (half at 3.94 Å, 1/4 at 4.13 Å and half at 5.57 Å), −22; parallel, 0; all at 3.94 Å, half at 4.13 Å and none at 5.57 Å, +2.4; half at 3.94 Å, 3/4 at 4.13 Å and all at 5.57 Å, +2.9. With each relaxed and with the full k-points, this state lies 2.0 meV per U below parallel spins. The list leaves out further states, from +14.1 up.", "Parallel spins gain 28 meV per U by a distortion that changes the crystal's symmetry, to which an opposed order led, and the comparison allows for that. Much of that gain may come from another filling of the f orbitals, and not from the atoms' moves.", "This order strains the crystal by up to 1.1% and shifts atoms by up to 0.02 Å, which is averaged out in the structure above.", "The list is from before parallel spins gained 28 meV per U, so its differences hold much of that gain, and aren't couplings of the spins.", "Band gap (r²SCAN): none, so it is a metal. The density of states at the Fermi level, averaged over about 0.1 eV, is 0.68 per eV per atom. DFT can miss strong correlation in the 5f bands of uranium, so the real states at the Fermi level may be quite different.", "In r²SCAN it is a metal with spin–orbit coupling and without it. The coupling raises the density of states at the Fermi level by 0.04 per eV per atom, to 0.72.", "Spin moments in μB with the coupling (and without it, on the same k-mesh), given without their signs, and started from the ground state's own along c: U 1.91 (2.15). Orbital moments aren't counted.", "In r²SCAN the coupling lowers the formation energy by 0.015 eV per atom, to −0.431."]}, "run_times": {"this_calculation": ["r²SCAN single point, 8 runs (6 atoms): from 6 s (400 k-points, light settings) to 37 s (800 k-points, spin-polarised) on 4 vCPUs (AMD EPYC), summing to 2.5 min.", "r²SCAN single point, 11 runs (spin-polarised): from 20 s (12 atoms, 288 k-points, light settings) to 5.5 min (24 atoms, 288 k-points) on 16 vCPUs, summing to 26 min.", "r²SCAN relaxation, 5 runs (spin-polarised): from 28 s (6 atoms, 400 k-points, 6 steps) to 6.2 min (24 atoms, 96 k-points, 8 steps) on 16 vCPUs (AMD EPYC), summing to 17 min.", "r²SCAN single point with band energies (24 atoms, 288 k-points, bands at 168 k-points, spin-polarised): 5.1 min on 16 vCPUs (AMD EPYC).", "r²SCAN single point with density of states (24 atoms, 50 k-points, 400-point k-mesh for the density of states, spin-polarised): 91 s on 16 vCPUs (AMD EPYC).", "r²SCAN+SOC single point with density of states (24 atoms, 50 k-points, 400-point k-mesh for the density of states): 40 min on 16 vCPUs (Intel Xeon).", "Together these used 24 vCPU-hours."]}}